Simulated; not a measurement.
{"formula": "PrTiGe", "space_group": "P4/nmm", "property": "magnetic moments under pressure", "method": {"name": "r²SCAN, from cells of slightly less and more volume with the shape and atoms relaxed, at 0 K", "program": "our DFT code", "known_error": "In our tests of r²SCAN on three strongly magnetic metals, the net moment's fall with pressure was within 12% of the measured one in two of them, but three times too small in YFe₂, and in 29 crystals whose d ln m/d ln V was 1 or more, another meta-GGA found no magnetic order in half, and typically differed by a factor of two in the rest; none of those tests used our PAW files with 4f in the core."}, "notes": ["Those differ slightly, which adds to the error of any difference between the runs, and can by itself fail a check.", "The remaining notes are on the crystal's structure and ground state.", "Pr is calculated as trivalent, with its 4f electrons held in the core, so their moment and levels are left out. Its PAW file is pslibrary's, regenerated with an added f projector that was set by agreement with VASP.", "r²SCAN can give a metal moments that are too large, or that the real one lacks, and can choose the wrong order."], "caution": "Some of these results are doubtful; see the notes after them.", "structure": {"origin_choice": 2, "cell": {"a": 4.127, "c": 8.15}, "sites": [["Pr", "2c", 0.25, 0.25, 0.3485], ["Ti", "2a", 0.75, 0.25, 0], ["Ge", "2c", 0.25, 0.25, 0.7816]], "relaxed_in": "r²SCAN", "starting_structure": "a measured one from the Crystallography Open Database"}, "values": {"log_moment_slope_with_log_volume": 0.25, "hydrostatic_bulk_modulus_GPa": 72.3}, "ground_state": {"method": "r²SCAN", "program": "our DFT code", "energy_above_hull_meV_per_atom": 5, "magnetic_order_without_4f_moments": "antiferromagnetic"}, "notes_on_the_results": {"notes": ["With 2% less and more volume (steps of 0.02 in ln V), and the shape and atoms relaxed, in the same magnetic order, the pressure changes by +1.52 and −1.37 GPa, which is a bulk modulus of 72.3 GPa. Each 1% of volume changes a by 0.27% and c by 0.46%.", "The integral of the spin density's size, which is 0.60 μB per atom, changes by −0.49% when squeezed and by +0.50% when stretched, so d ln m/d ln V is 0.25.", "Its elastic constants didn't settle whether the structure is mechanically stable, and these results are for it with its symmetry kept.", "The remaining notes are on the crystal's structure and ground state.", "The crystal lies 5 meV per atom above another structure of this formula, one built by analogy in space group I4/mmm.", "In its magnetic order, a distortion shifts atoms by up to 0.06 Å, which is averaged out in the structure that is given."]}, "run_times": {"this_property": ["Our DFT code, r²SCAN relaxation in a fixed cell, 6 runs (24 atoms, 180 k-points, spin-polarised): from 1.9 min (2 steps) to 3.5 min (5 steps) on 16 vCPUs (AMD EPYC), summing to 15 min.", "Our DFT code, r²SCAN relaxation in a fixed cell (24 atoms, 180 k-points, spin-polarised, 3 steps): 9.3 min on 32 vCPUs (AMD EPYC).", "Together these used 9.0 vCPU-hours."]}}